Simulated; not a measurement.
{"formula": "La5GeS5", "space_group": "C2/m", "property": "relaxed structure and formation energy", "method": {"name": "r²SCAN+rVV10", "program": "dft"}, "notes": ["A learned potential took the relaxation's first steps, and DFT finished it. No distortion of lower symmetry was looked for, except any that an order of spins or orbitals brings, so the crystal may be unstable against one.", "The hull is built from a list of measured and predicted phases of these elements, in the same method. Most of those were relaxed by a learned potential and then loosely by DFT, which in a few left the potential's cell as it was.", "The states at the Fermi level are averaged over about 0.1 eV.", "A label such as La1 counts that element's sites, in the structure's order.", "The formation energy is relative to double hcp La, diamond Ge and orthorhombic S₈.", "Our list of phases has no other structure of this formula, so none was compared."], "values": {"formation_energy_eV_per_atom": -2.181, "energy_above_hull_meV_per_atom": 80, "cohesive_energy_eV_per_atom": 5.87, "band_gap_eV": 0.0, "states_at_fermi_level_per_eV_per_atom": 0.25, "unenhanced_sommerfeld_coefficient_mJ_per_K2_per_mol_of_atoms": 0.58, "density_g_per_cm3": 4.87, "volume_Å3_per_atom": 28.75, "magnetic_order": "none", "dimensions_of_bonding": 3, "is_polar": false, "nearest_neighbours_Å": {"La–S": 2.89, "La–Ge": 2.96}, "neighbours": {"La1": "2 Ge at 2.96 Å and 4 S (2 at 3.00 and 2 at 3.01 Å)", "La2": "5 S (2 at 2.95, 2 at 2.96 and 1 at 3.00 Å) and 1 Ge at 3.01 Å", "La3": "5 S at 2.89 to 2.97 Å and 1 Ge at 2.98 Å", "Ge": "6 La (2 at 2.96, 2 at 2.98 and 2 at 3.01 Å) [octahedron]", "S1": "4 La (2 at 2.89 and 2 at 2.95 Å)", "S2 and S3": "5 La at 2.92 to 3.01 Å"}, "lowest_mixture_of_other_formulas": [{"formula": "La4GeS3", "space_group": "I4/mmm", "share_of_atoms": 0.561, "formation_energy_eV_per_atom": -2.141, "structure_is_by_analogy": true}, {"formula": "La2S3", "space_group": "Pnma", "share_of_atoms": 0.407, "formation_energy_eV_per_atom": -2.538, "structure_is_from": "the Materials Project"}, {"formula": "La6Ge11", "space_group": "P2_1/c", "share_of_atoms": 0.032, "formation_energy_eV_per_atom": -0.832, "structure_is_from": "the Materials Project"}], "energy_above_that_mixture_meV_per_atom": 80}, "structure": {"cell": {"a": 13.336, "b": 5.916, "c": 8.45, "beta": 108.44}, "sites": [["La", "2a", 0, 0, 0], ["La", "4i", 0.3342, 0, 0.6623], ["La", "4i", 0.3391, 0, 0.1769], ["Ge", "2b", 0, 0.5, 0], ["S", "2d", 0, 0.5, 0.5], ["S", "4i", 0.1715, 0, 0.3303], ["S", "4i", 0.1752, 0, 0.8463]], "relaxed_in": "r²SCAN+rVV10", "before_relaxation": {"source": "a calculated one from the Alexandria database", "space_group": "C2/m", "cell": {"a": 13.38, "b": 5.934, "c": 8.476, "beta": 108.47}, "sites": [["La", "2a", 0, 0, 0], ["La", "4i", 0.3337, 0, 0.6618], ["La", "4i", 0.3389, 0, 0.177], ["Ge", "2b", 0, 0.5, 0], ["S", "2d", 0, 0.5, 0.5], ["S", "4i", 0.1725, 0, 0.3298], ["S", "4i", 0.1758, 0, 0.8477]]}}, "notes_on_the_results": {"notes": ["Through its 4 S, La1 shares edges with 2 La, and corners with 12 La (La–S–La 89 to 178°). Through its 5 S, La2 shares edges with 5 La, and corners with 9 La (La–S–La 90 to 180°). Through its 5 S, La3 shares edges with 6 La, and corners with 7 La (La–S–La 89 to 180°). That count leaves out Ge.", "No lower state came from starting with parallel spins."], "on_the_method": {"known_error": "On compounds with a large volume per atom in our tests, it missed measured formation enthalpies by 0.06 eV per atom and volumes by 1.7% on average. Its competing phases and elements may have used any of our builds. Put on one zero, their energies agreed within 0.13 meV per atom in nine of ten, but about one magnetic run in fifty ended in another state."}}, "run_times": {"relaxation_and_ground_state": ["The learned potential PET-MAD, first guess at the structure, which DFT may not use (11 atoms): 21 s on 4 vCPUs (Intel Xeon).", "r²SCAN+rVV10 single point (11 atoms, 36 k-points, spin-polarised): 19 s on 4 vCPUs (AMD EPYC).", "r²SCAN+rVV10 single point, 4 runs (11 atoms): from 7 s (120 k-points, light settings) to 11 s (120 k-points, spin-polarised, light settings) on 16 vCPUs (AMD EPYC), summing to 38 s.", "r²SCAN+rVV10 relaxation (11 atoms, 120 k-points, 4 steps): 11 s on 16 vCPUs (AMD EPYC).", "r²SCAN+rVV10 single point with band energies (11 atoms, 180 k-points, bands at 199 k-points): 20 s on 16 vCPUs (AMD EPYC).", "Together these used 21 vCPU-minutes."]}}